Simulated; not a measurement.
{"formula": "Ca3Rh2Ge4", "space_group": "C2/m", "property": "orbital make-up of the electronic states", "method": {"name": "r²SCAN, with Löwdin's projections of the states", "program": "our DFT code", "known_error": "In our tests on 61 crystals, our DFT code and VASP agreed within 0.05 eV on a centre and 1 point on a share nine times in ten, but another choice of orbitals often changes a share by 10 to 60% of itself, and typically moves a centre by 0.1 eV, or by 0.3 for an early metal's d and 0.7 for a metal's p."}, "notes": ["Our DFT code projects the states on free atoms' orbitals, made orthogonal by Löwdin's method, and our own script averages over energy, so counts and shares are approximate.", "A shell's centre is the mean energy of the middle 80% of its filled states, over all its element's atoms, and its marks are the means around their 10% and 90% points. Its count includes its share of the bonds, so a formally empty shell has one too.", "Energies are from the Fermi level, and states are counted down to −12 eV, or −17 for Ge 4s and Ge 4p. A shell may have gaps between its marks, so its centre is a mean and needn't be a level. Weight in a distant band can pull a mark far out, and the centre too.", "Densities of states are of both spins, and are converged to about 5%, except beside narrow peaks and in dips. Those at the Fermi level are averaged over about 0.1 eV, so beside a steep edge they take in its tail.", "The rest of the states lies in shells that aren't named, such as most elements' outer s, or in no orbital, as between the atoms. Most metals' empty p shells aren't projected on, so their neighbours' counts and shares take in part of that weight.", "The empty d shell of Ca is projected on for the shares, and not for the counts.", "The d shell of Ca is wide enough to take in part of the neighbours' states, so its weight at the Fermi level can be too high."], "values": {"filled_shells": {"Rh 4d": {"electrons_per_atom": 8.5, "centre_eV": -2.82, "lower_mark_eV": -4.5, "upper_mark_eV": -1.1}, "Ge 4s": {"electrons_per_atom": 1.6, "centre_eV": -8.7, "lower_mark_eV": -10.3, "upper_mark_eV": -4.0}, "Ge 4p": {"electrons_per_atom": 3.2, "centre_eV": -2.84, "lower_mark_eV": -5.4, "upper_mark_eV": -0.6}}, "states_at_the_fermi_level_per_eV_per_atom": 0.51, "mean_states_per_eV_per_atom_in_ranges_from_the_fermi_level": {"−1.5 to 0 eV": 0.51, "−0.3 to 0 eV": 0.48, "0 to 0.3 eV": 0.4, "0 to 1.5 eV": 0.44}, "shares_at_the_fermi_level_percent": {"Ge 4p": 40, "Ca 3d": 26, "Rh 4d": 24, "Ge 4s": 4, "the rest": 6}, "states_at_the_fermi_level_per_eV_per_atom_of_its_element": {"Ca 3d": 0.39, "Rh 4d": 0.55, "Ge 4s": 0.043, "Ge 4p": 0.46}}, "structure": {"cell": {"a": 11.011, "b": 4.285, "c": 8.226, "beta": 106.84}, "sites": [["Ca", "2a", 0, 0, 0], ["Ca", "4i", 0.3864, 0, 0.306], ["Rh", "4i", 0.3082, 0, 0.6351], ["Ge", "4i", 0.1039, 0, 0.4071], ["Ge", "4i", 0.2767, 0, 0.9193]], "relaxed_in": "r²SCAN", "starting_structure": "a calculated one from the Alexandria database"}, "ground_state": {"method": "r²SCAN", "program": "our DFT code", "energy_above_hull_meV_per_atom": 56, "magnetic_order": "none"}, "notes_on_the_results": {"notes": ["Within 1.5 eV of the Fermi level the density of states, per eV and atom and averaged over about 0.1 eV, is highest (0.79) at −1.25 eV. Within 1.5 eV of the Fermi level it is lowest (0.36) at +0.20 eV."]}, "run_times": {"this_property": ["Our DFT code, r²SCAN single point with density of states, 2 runs (9 atoms, 405 k-points, 2,601-point k-mesh for the density of states): 51 to 52 s each on 16 vCPUs (AMD EPYC).", "Of these, the runs added for the analysis of the shells (methods run: r²SCAN) used 14 vCPU-minutes.", "Of these, the runs added for the analysis of the Fermi level (methods run: r²SCAN) used 14 vCPU-minutes.", "A calculation may also rest on runs that weren't added for it."]}}